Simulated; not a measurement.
{"formula": "MgCdZn2Te4", "space_group": "I-42m", "property": "band gap", "method": {"name": "HSE06, without phonons or spin–orbit coupling, but for the values that name the coupling", "program": "dft", "known_error": "In our tests on 150 semiconductors to which it gave 1 to 4 eV, HSE06 missed the measured gap by 0.3 eV on average, and was up to about 1 eV too narrow in ionic ones."}, "notes": ["The change that spin–orbit coupling makes to the gap is from HSE06 made self-consistent with it.", "In our tests on 16 gaps under 4 eV, HSE06 with the coupling was 0.2 eV narrower than measured on average, and it can be 1 eV narrower in an ionic crystal."], "structure": {"cell": {"a": 6.248, "c": 12.686}, "sites": [["Mg", "2a", 0, 0, 0], ["Cd", "2b", 0, 0, 0.5], ["Zn", "4d", 0, 0.5, 0.25], ["Te", "8i", 0.2469, 0.2469, 0.134]], "relaxed_in": "r²SCAN+rVV10", "starting_structure": "a calculated one from the Alexandria database"}, "values": {"band_gap_eV": 2.24, "gap_type": "direct", "valence_top_at": "Γ", "conduction_bottom_at": "Γ", "least_direct_gap_eV": 2.24, "band_gap_with_spin_orbit_eV": 1.94, "least_direct_gap_with_spin_orbit_eV": 1.94}, "ground_state": {"method": "r²SCAN+rVV10", "program": "dft", "energy_above_hull_meV_per_atom": 17, "band_gap_eV": 1.82, "band_gap_with_spin_orbit_eV": 1.55, "magnetic_order": "none"}, "run_times": {"this_property": ["HSE06 single point with band energies (8 atoms, 75 k-points, bands at 3 k-points): 1.7 min on 16 vCPUs (Intel Xeon).", "HSE06 single point (8 atoms, 16 k-points): 17 s on 16 vCPUs (Intel Xeon).", "HSE06+SOC single point (8 atoms, 16 k-points): 80 s on 16 vCPUs (Intel Xeon).", "Together these used 53 vCPU-minutes."]}}